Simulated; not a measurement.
{"formula": "EuMnO3", "space_group": "Pnma", "property": "Mössbauer parameters", "of": {"nucleus": "151Eu"}, "method": {"name": "r²SCAN", "program": "dft", "known_error": "In our tests its isomer shifts missed 26 measured ones by 1.3 mm/s on average, of a range of 14."}, "notes": ["The parameters are for atoms at rest. Velocities are for the γ ray of 21.54 keV. They are calculated without the U, on the structure and in the magnetic order that r²SCAN+U gave. The coupling is eQVzz, for the ground level's tabulated quadrupole moment Q of +903 mb (Stone, IAEA, INDC(NDS)-0833, 2021).", "The isomer shift is against EuF₃, from the density at the nucleus by a straight line that is fitted to the measured shifts of 26 sites. It spreads the shifts of Eu(II) about half as widely again as they are measured. For Eu(III) it has held only in oxides and a fluoride. Beside Cl and Br, r²SCAN left that ion partly divalent, and its shift 4 mm/s too low. We haven't compared this nucleus's calculated couplings with measured ones.", "Spin–orbit coupling is left out, which can move the gradients at and beside Eu. In our tests it moved some heavy elements' by next to nothing, and Bi's in Bi₂Se₃ by over half.", "The gradients are those of the magnetic state, whose order, uneven filling of the orbitals or slight distortion can give a site a gradient or an asymmetry that the structure's symmetry forbids.", "In a metal, Eu that is really trivalent or of intermediate valence can come out too nearly divalent, with a shift that is several mm/s too low.", "The remaining notes are on the crystal's structure and ground state.", "r²SCAN can make the volume of a compound of divalent Eu 5% too small. It also binds trivalent Eu too weakly, by about 0.6 eV for each Eu atom beyond its usual error, in our test against measurement.", "r²SCAN+U can choose the wrong magnetic order, or give one to a crystal that really has none."], "caution": "The crystal's structure or ground state is in some doubt; see the notes after the results.", "structure": {"cell": {"a": 5.463, "b": 7.689, "c": 5.417}, "sites": [["Eu", "4c", 0.037, 0.25, 0.4944], ["Mn", "4a", 0, 0, 0], ["O", "4c", 0.4858, 0.25, 0.5696], ["O", "8d", 0.2091, 0.5359, 0.71]], "relaxed_in": "r²SCAN+U (U = 1.7 eV on Mn)", "starting_structure": "a measured one from the Crystallography Open Database"}, "values": {"sites": {"Eu": {"isomer_shift_mm_per_s": -4.3, "quadrupole_coupling_mm_per_s": null}}}, "ground_state": {"method": "r²SCAN+U", "program": "dft", "energy_above_hull_meV_per_atom": 0, "magnetic_order": "ferromagnetic"}, "notes_on_the_results": {"notes": ["At Eu the calculation gives a quadrupole coupling eQVzz of −14.95 mm/s, from Vzz = −11.9 at 48° to its shortest bond (to O) and η = 0.51, with Vzz in 10²¹ V/m².", "No quadrupole coupling is given as a value, since the f shell isn't half full, and this calculation can't be relied on for which of its orbitals are filled.", "No hyperfine field is given, since in our tests at Eu and Gd its contact part was 3 to 8 times the whole measured field.", "The remaining notes are on the crystal's structure and ground state.", "Its cell's a ends 7% shorter than in the measured structure from which it began, which is beyond the usual error.", "Its Eu has a moment of about 6 μB, which marks it as trivalent, or nearly so. The real trivalent ion has no moment in its ground state, since its orbital moment, which is left out here, cancels its spin. r²SCAN+U also puts its one empty majority-spin 4f level at or just above the Fermi level, which closes any real gap or makes it far too narrow.", "The electrons with a U may settle in several states, and this is the lowest that a search found in this cell.", "r²SCAN puts europium's filled 4f states too high, which often closes a gap, and then makes its magnetic order unreliable. In that functional the crystal's electrons nearly fill whole bands, so the real one may well be a semiconductor."]}, "run_times": {"this_property": ["r²SCAN single point (20 atoms, 36 k-points, spin-polarised): 81 s on 4 vCPUs (AMD EPYC).", "r²SCAN single point (20 atoms, 392 k-points, spin-polarised): 2.0 min on 16 vCPUs (AMD EPYC).", "r²SCAN single point with electric field gradients, 2 runs (20 atoms, spin-polarised): 99 s (392 k-points) and 3.0 min (810 k-points) on 16 vCPUs (AMD EPYC).", "Together these used 1.9 vCPU-hours."]}}